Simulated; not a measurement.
{"material": "amorphous Hf₅₅Al₃₃Si₁₂ oxide", "family": "amorphous high-κ oxides", "design": {"base": "Hf", "second": "Si", "second_percent": 12, "third": "Al", "third_percent": 33, "fourth": null, "fourth_percent": 0, "nitrogen": 0}, "nominal_atomic_percent": {"Al": 11.64, "Hf": 19.4, "O": 64.73, "Si": 4.23}, "method": "One cell of this glass, which learned potentials quenched from the melt and DFT then relaxed. One cell's values scatter about the glass's. Springs kept the hot anions from pairing. So fast a quench leaves more disorder than a real glass has, and the composition may really crystallise or unmix. VASP then calculated the cells in r²SCAN+rVV10 at one k-point, without spin. A cell counts as relaxed if no force is over 0.15 eV/Å. A learned potential proposes how the ions follow a strain or a field, and directions in which it slides are pinned. That can leave one cell's modulus a fifth too high. The moduli are Voigt's averages, an upper bound. Neighbours are counted within 1.32 times the cation's usual distance to its three nearest anions, and their means are over the cations. The mean bond length averages each kind of bond's median. The formation energy is from the elements' crystals and molecules, whose runs had their own cutoff and k-meshes, with no correction. The electrons' responses are plain r²SCAN's. The spectrum is of independent electrons on a finer mesh, with the empty bands raised by HSE06's shift. Tauc's line is fitted where α is 30,000 to 200,000 per cm, and no gap is given where it ends well below the cells' lowest transitions. The index is at 633 nm, from ε∞ in a finite field, with that spectrum's dispersion.", "check_against_measurements": {"summary": "Against measurements on dense films and bulk glasses of oxides and oxynitrides, this method's mean error, and its root-mean-square error in a change, were: density 1% low and 5% (45 cases); Young's modulus 18% low and 21% (29 cases); index 1% high and 3% (34 cases); dielectric constant κ 3% low and 37% (76 cases); Tauc gap 13% low and 23% (31 cases, and 1 with no value). Over amorphous materials of all sorts, they were 1% high and 2% for 50 bond lengths, and 1% high and 13% for 53 coordination numbers. No formation energy or thermal conductivity was compared.", "properties": {"density": {"bar": "met", "least_change_taken_as_resolved": "12%"}, "Young's modulus": {"bar": "missed, with an error in a change of 21% (23% among films), against a bar of 11% and 64% for predicting no change", "least_change_taken_as_resolved": "26%"}, "refractive index": {"bar": "missed, with an error in a change of 4.1% among films, against a bar of 3.5% and 19% for predicting no change", "least_change_taken_as_resolved": "7%"}, "dielectric constant κ": {"bar": "missed, with an error in a change of 37% (45% among films), against a bar of 15% and 90% for predicting no change", "least_change_taken_as_resolved": "57%"}, "Tauc gap": {"bar": "missed, with an error in a change of 23%, against a bar of 9% and 39% for predicting no change", "least_change_taken_as_resolved": "26%"}, "mean bond length": {"bar": "missed, with an error in a change of 2.7% among films, against a bar of 2% and 22% for predicting no change", "least_change_taken_as_resolved": "4%"}, "mean coordination number": {"bar": "missed, with an error in a change of 13% (15% among films), against a bar of 10% and 69% for predicting no change", "least_change_taken_as_resolved": "17%"}}}, "atoms_in_the_cell": {"Al": 12, "Hf": 19, "O": 64, "Si": 4}, "density_g_per_cm3": 6.81, "youngs_modulus_gpa": 143.595, "mean_coordination": 5.371, "mean_bond_length_angstrom": 1.964, "formation_energy_ev_per_atom": -3.451, "static_dielectric_constant": 12.966, "refractive_index": 1.903, "tauc_gap_ev": 5.657, "bulk_modulus_gpa": 115.702, "shear_modulus_gpa": 55.521, "electronic_dielectric_constant": 3.538, "hse06_gap_between_levels_at_gamma_ev": 5.584, "failures": [], "structure_from_the_learned_potential": {"cubic_cell_side_angstrom": 10.585, "positions_angstrom": {"Al": [[5.823, 3.018, 4.634], [9.221, 1.134, 9.598], [1.794, 2.418, 1.56], [1.59, 0.654, 6.328], [4.649, 3.799, 2.418], [8.594, 3.512, 6.109], [1.687, 3.041, 4.963], [1.07, 3.136, 8.263], [3.492, 7.934, 3.027], [3.457, 5.68, 4.668], [0.041, 1.095, 3.451], [5.071, 9.104, 0.972]], "Hf": [[6.393, 2.987, 8.311], [3.255, 1.345, 9.461], [3.941, 4.361, 10.2], [1.169, 5.215, 2.556], [3.317, 7.978, 6.515], [4.465, 0.788, 6.172], [2.061, 10.009, 1.224], [9.165, 5.845, 8.201], [5.733, 6.795, 8.815], [0.246, 8.695, 8.466], [2.191, 7.068, 10.436], [6.96, 8.016, 5.968], [1.175, 5.7, 6.556], [0.299, 8.682, 4.514], [8.888, 10.519, 6.659], [6.292, 10.257, 9.208], [8.097, 3.454, 2.619], [9.075, 6.823, 0.771], [8.39, 10.269, 1.92]], "O": [[2.092, 7.807, 8.302], [5.21, 7.811, 7.151], [7.453, 6.797, 7.569], [0.42, 6.642, 1.228], [1.616, 3.253, 3.146], [9.501, 0.434, 0.521], [1.72, 4.934, 4.71], [7.491, 3.644, 4.748], [5.607, 4.744, 8.828], [1.746, 1.251, 0.158], [4.178, 7.412, 4.659], [0.325, 9.849, 6.388], [8.405, 3.022, 0.647], [6.614, 10.174, 0.645], [10.287, 7.192, 7.166], [5.602, 9.722, 5.301], [2.899, 6.19, 2.984], [6.158, 2.99, 2.754], [0.418, 3.614, 1.058], [5.365, 8.563, 9.774], [4.555, 9.642, 2.783], [1.487, 0.898, 2.489], [9.484, 7.55, 9.487], [1.022, 3.533, 6.563], [4.494, 4.24, 4.178], [0.551, 5.024, 8.386], [9.726, 10.432, 8.501], [9.283, 5.076, 10.127], [6.988, 6.591, 10.449], [4.731, 0.435, 8.173], [1.886, 8.877, 3.168], [8.774, 1.805, 6.289], [7.074, 10.573, 3.358], [10.179, 2.65, 9.309], [9.588, 4.715, 3.356], [8.067, 4.029, 7.737], [9.149, 1.851, 2.967], [5.596, 7.554, 1.899], [1.092, 8.952, 10.378], [0.654, 1.484, 5.026], [7.652, 6.548, 4.746], [5.671, 2.555, 6.478], [3.267, 8.178, 1.143], [7.266, 9.606, 7.556], [3.86, 6.326, 9.548], [10.209, 6.92, 3.968], [2.583, 3.332, 9.159], [2.944, 9.997, 6.22], [7.661, 5.608, 2.001], [3.222, 5.828, 6.524], [2.951, 1.956, 5.729], [5.207, 5.023, 1.241], [2.377, 5.254, 0.672], [8.539, 8.356, 1.746], [1.622, 7.541, 5.541], [8.645, 8.971, 5.412], [3.855, 10.462, 0.268], [7.533, 1.376, 9.009], [9.536, 5.085, 5.9], [3.505, 3.026, 1.34], [4.959, 2.497, 9.71], [9.999, 10.048, 3.323], [1.719, 1.259, 8.003], [5.066, 1.327, 4.266]], "Si": [[9.763, 3.613, 0.021], [5.585, 10.41, 3.793], [6.311, 6.242, 1.33], [9.087, 5.859, 4.464]]}}, "structure_relaxed_by_dft": {"cubic_cell_side_angstrom": 10.576, "positions_angstrom": {"Al": [[5.819, 3.017, 4.63], [9.22, 1.126, 9.59], [1.789, 2.411, 1.561], [1.587, 0.663, 6.324], [4.64, 3.777, 2.413], [8.584, 3.517, 6.113], [1.684, 3.048, 4.961], [1.066, 3.132, 8.263], [3.494, 7.927, 3.015], [3.454, 5.678, 4.663], [0.033, 1.082, 3.454], [5.065, 9.097, 0.963]], "Hf": [[6.393, 2.988, 8.307], [3.249, 1.351, 9.462], [3.948, 4.36, 10.191], [1.168, 5.211, 2.563], [3.322, 7.987, 6.493], [4.458, 0.795, 6.168], [2.052, 9.994, 1.224], [9.155, 5.847, 8.194], [5.736, 6.789, 8.809], [0.249, 8.69, 8.449], [2.188, 7.051, 10.419], [6.939, 8.005, 5.957], [1.186, 5.701, 6.565], [0.293, 8.662, 4.519], [8.879, 10.508, 6.643], [6.277, 10.264, 9.202], [8.087, 3.452, 2.615], [9.081, 6.826, 0.769], [8.379, 10.275, 1.923]], "O": [[2.091, 7.779, 8.263], [5.202, 7.814, 7.155], [7.453, 6.804, 7.558], [0.432, 6.643, 1.229], [1.638, 3.257, 3.144], [9.513, 0.429, 0.524], [1.712, 4.937, 4.71], [7.485, 3.651, 4.746], [5.61, 4.74, 8.822], [1.738, 1.24, 0.164], [4.194, 7.41, 4.648], [0.328, 9.838, 6.385], [8.387, 3.016, 0.644], [6.616, 10.17, 0.652], [10.288, 7.185, 7.147], [5.573, 9.721, 5.3], [2.895, 6.194, 2.987], [6.151, 2.973, 2.752], [0.418, 3.609, 1.059], [5.383, 8.554, 9.767], [4.545, 9.634, 2.772], [1.478, 0.894, 2.492], [9.478, 7.546, 9.476], [1.014, 3.54, 6.562], [4.489, 4.236, 4.17], [0.554, 5.024, 8.395], [9.701, 10.412, 8.491], [9.275, 5.073, 10.126], [6.991, 6.574, 10.441], [4.711, 0.439, 8.167], [1.886, 8.877, 3.162], [8.753, 1.811, 6.3], [7.066, 10.565, 3.372], [10.167, 2.644, 9.299], [9.589, 4.685, 3.362], [8.064, 4.035, 7.744], [9.134, 1.839, 2.957], [5.586, 7.545, 1.888], [1.109, 8.936, 10.345], [0.647, 1.489, 5.023], [7.635, 6.535, 4.738], [5.681, 2.546, 6.47], [3.262, 8.171, 1.136], [7.246, 9.619, 7.539], [3.865, 6.327, 9.542], [10.194, 6.905, 3.949], [2.581, 3.333, 9.156], [2.931, 9.997, 6.221], [7.668, 5.601, 2.01], [3.237, 5.827, 6.512], [2.945, 1.966, 5.73], [5.21, 5.008, 1.245], [2.386, 5.246, 0.679], [8.536, 8.355, 1.75], [1.633, 7.525, 5.52], [8.643, 8.94, 5.417], [3.856, 10.445, 0.255], [7.528, 1.381, 9.018], [9.524, 5.086, 5.902], [3.504, 3.007, 1.322], [4.963, 2.492, 9.699], [9.981, 10.028, 3.333], [1.705, 1.263, 8.002], [5.043, 1.333, 4.257]], "Si": [[9.751, 3.607, 0.021], [5.569, 10.409, 3.786], [6.313, 6.23, 1.334], [9.073, 5.845, 4.457]]}}, "run_times": ["melt and quench on the learned potential PET-MAD-S 1.6 (with VASP's single points, to correct its pressure), 6 runs (97 to 102 atoms): 2,794 to 6,369 s each on 4 vCPUs (AMD EPYC, Intel Xeon).", "r²SCAN+rVV10 relaxation in VASP, 6 runs (97 to 102 atoms): 291 to 1,040 s each on 16 vCPUs (AMD EPYC, Intel Xeon).", "r²SCAN response to a field in VASP, 4 runs (99 to 102 atoms): 579 to 2,015 s each on 16 vCPUs (AMD EPYC, Intel Xeon).", "r²SCAN+rVV10 force constants in VASP, 4 runs (99 to 102 atoms): 578 to 918 s each on 16 vCPUs (AMD EPYC, Intel Xeon).", "r²SCAN+rVV10 elastic constants in VASP, 6 runs (97 to 102 atoms): 773 to 1,188 s each on 16 vCPUs (AMD EPYC, Intel Xeon).", "HSE06 levels in VASP, 4 runs (99 to 102 atoms): 214 to 366 s each on 16 vCPUs (AMD EPYC, Intel Xeon).", "r²SCAN optical spectrum in VASP, 4 runs (99 to 102 atoms): 369 to 752 s each on 16 vCPUs (AMD EPYC, Intel Xeon)."]}